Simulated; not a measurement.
{"formula": "Y5Pd2In4", "space_group": "Pbam", "property": "pair of antisites", "of": {"defect": "In and Pd on each other's sites", "charge": 0}, "method": {"name": "r²SCAN supercell, relaxed in a fixed cell", "program": "dft", "known_error": "It wasn't checked against measurement; in our tests larger cells changed it by up to 0.52 eV, and may change it by more where the two atoms aren't neighbours or leave their sites."}, "notes": ["Two nearby atoms of unlike elements, from among In, Pd and Y, were exchanged in a supercell of 88 atoms that repeats every 10.9 Å, and all atoms were relaxed in the fixed cell.", "An element's sites are numbered in the order in which the structure lists them."], "values": {"energy_to_exchange_two_nearby_atoms_eV": 1.21}, "structure": {"cell": {"a": 8.063, "b": 18.204, "c": 3.655}, "sites": [["Y", "2a", 0, 0, 0], ["Y", "4g", 0.117, 0.4171, 0], ["Y", "4g", 0.241, 0.2193, 0], ["Pd", "4h", 0.0248, 0.3044, 0.5], ["In", "4h", 0.0786, 0.8497, 0.5], ["In", "4h", 0.2096, 0.5688, 0.5]], "relaxed_in": "r²SCAN", "starting_structure": "a calculated one from the Materials Project"}, "ground_state": {"method": "r²SCAN", "program": "dft", "energy_above_hull_meV_per_atom": 0, "magnetic_order": "none"}, "notes_on_the_results": {"notes": ["The cheapest pair that stays exchanged is In2–Pd (2.98 Å), whose exchange takes 1.21 eV.", "The mean distance to the atoms that were nearest to each site goes from 3.23 to 3.12 Å with Pd on In2's site (6 Y and 2 In, which end at 2.97 to 3.25 Å) and from 2.93 to 3.02 Å with In on Pd's site (6 Y, 1 In and 1 Pd, which end at 2.91 to 3.08 Å).", "A learned potential (PET-OMat) gave DFT its first guesses, and found no other low minimum by pushing the atoms around this pair, leaving aside any in which it goes back. Also relaxed: In1–Pd (2.93 Å), 0.23 eV higher; In1–Pd (3.30 Å), 0.41 eV higher; In1–Y2 (3.30 Å), 0.59 eV higher; In1–Y1 (3.35 Å), 0.71 eV higher; In2–Y1 (3.22 Å), 1.10 eV higher; In1–Y3 (3.40 Å), 1.11 eV higher; In2–Y2 (3.22 Å), 1.16 eV higher; In1–Y3 (3.33 Å), 1.17 eV higher; In2–Y2 (3.39 Å), 1.21 eV higher; Pd–Y2 (5.90 Å), 3.49 eV higher; Pd–Y3 (5.96 Å), 4.56 eV higher; another Pd–Y3 (5.96 Å), 4.56 eV higher; and 1 more. Part of that comparison is only on the relaxation's coarser k-points. Pd–Y3 (2.96 Å) and Pd–Y2 (2.85 Å) don't count, since on relaxing one of the two atoms goes back to its own site. Further pairs were relaxed only with that potential, which puts In2–Y3 (3.32 Å), Pd–Y1 (5.84 Å) and Pd–Y1 (5.82 Å) higher, though it can misrank them, but can't rule out Pd–Y1 (5.54 Å) and Pd–Y2 (5.51 Å)."]}, "run_times": {"this_property": ["The learned potential PET-OMat, relaxations of a supercell with an antisite pair, 2 runs (88 atoms): 70 s (16 defect positions) and 91 s (5 defect positions) on 16 vCPUs (AMD EPYC).", "r²SCAN relaxation in a fixed cell, 23 runs (88 atoms, 8 k-points): from 73 s (4 steps) to 14 min (spin-polarised, 4 steps) on 16 vCPUs (AMD EPYC), summing to 86 min.", "r²SCAN single point, 34 runs: from 30 s (22 atoms, 288 k-points) to 23 min (88 atoms, 8 k-points, spin-polarised) on 16 vCPUs (AMD EPYC), summing to 4.7 h.", "r²SCAN single point (22 atoms, 32 k-points): 28 s on 4 vCPUs (AMD EPYC).", "r²SCAN single point (88 atoms, 72 k-points, spin-polarised): 36 min on 32 vCPUs (Intel Xeon).", "Together these used 119 vCPU-hours.", "Its runs, timed or not, include those on the perfect crystal."]}}